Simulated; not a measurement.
{"formula": "MoRu2Zn", "space_group": "P4/mmm", "property": "plasma frequency and Fermi velocity", "method": {"name": "r²SCAN", "program": "The DFT code and BoltzTraP2 26.3.1", "known_error": "In our tests on 28 metals, its plasma frequencies missed the measured ones by 13% in the median and were mostly too high, most of all in the magnets Fe and FeSn, at 1.7 and 2.6 times the measured."}, "notes": ["BoltzTraP2 interpolated the bands from 792 irreducible k-points. The sums over the Fermi surface are at 300 K, without spin–orbit coupling. The plasma frequency is Drude's, unscreened. All electrons are taken to have one mean free path λ, which isn't calculated. Correlations that make electrons heavier are left out."], "structure": {"cell": {"a": 3.063, "c": 5.982}, "sites": [["Mo", "1a", 0, 0, 0], ["Ru", "2h", 0.5, 0.5, 0.2513], ["Zn", "1b", 0, 0, 0.5]], "relaxed_in": "r²SCAN", "starting_structure": "a calculated one from the Alexandria database"}, "values": {"plasma_frequency_eV": 4.87, "rms_fermi_velocity_1e5_m_per_s": 4.49, "resistivity_times_mean_free_path_1e-16_ohm_m2": 10.4, "lowest_plasma_frequency_eV": 2.64, "highest_plasma_frequency_eV": 5.67, "resistivity_times_mean_free_path_along_best_axis_1e-16_ohm_m2": 7.77, "resistivity_times_mean_free_path_along_worst_axis_1e-16_ohm_m2": 32.7}, "ground_state": {"method": "r²SCAN", "program": "dft", "energy_above_hull_meV_per_atom": 45, "magnetic_order": "none"}, "notes_on_the_results": {"notes": ["The plasma frequency is 5.67 eV in the ab plane and 2.64 along c, with a root mean square of 4.87. On their own k-mesh, these sums have 0.63 states per eV and atom at the Fermi level.", "The resistivity times λ is 7.77 × 10⁻¹⁶ Ω m² in the ab plane and 32.7 along c, with a harmonic mean of 10.4.", "The remaining notes are on the crystal's structure and ground state.", "The crystal lies 45 meV per atom above another structure of this formula, one built by analogy with a form of WRu₂Zn, in space group Fm-3m."]}, "run_times": {"this_property": ["r²SCAN single point with band energies, 5 runs (4 atoms, 810 k-points): from 11 s (bands at 126 k-points) to 17 s (bands at 792 k-points) on 4 vCPUs (Intel Xeon), summing to 69 s.", "BoltzTraP2, band interpolation and Boltzmann transport, 3 runs (4 atoms, 6 bands): from 8 s (126 irreducible k-points) to 14 s (792 irreducible k-points) on 4 vCPUs (AMD EPYC), summing to 31 s.", "Together these used 6.7 vCPU-minutes."]}}